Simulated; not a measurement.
{"material": "amorphous Sc₀.₈Mg₀.₂O₁.₄ on 4H-SiC", "family": "amorphous insulators on GaN and silicon carbide", "design": {"channel": "4H-SiC", "host": "Sc", "guest": "Mg", "share": 0.2, "nitrogen": 0}, "what": "one cell of amorphous Sc₀.₈Mg₀.₂O₁.₄", "formula": "Mg9Sc36O63", "method": "Quenched from the melt with the learned potential PET-MAD, which also gave the vibrations, and relaxed with its cell in r²SCAN (our DFT code). The gap with vibrations is from one snapshot, so its difference from the gap at rest is noisy. A gap is at Γ. It passes over one filled level for every 20 anions, and up to as many empty ones that are spread over fewer than ten atoms. Our DFT code is version 0.2.0, and VASP is version 6.6.1, in our patched build r10. PET-MAD gives forces in two ways, as the gradient of its energy and by a quicker direct prediction, which needn't agree with it. This cell was quenched with the gradient, and the glasses in the method's own check against measurements with the direct forces. The optical permittivity is from r²SCAN in VASP.", "check_against_measurements": {"summary": "Barriers for holes were compared with 18 photoemission values from three groups, mostly of simple oxides on GaN. A change of insulator within one group's values was 0.63 eV off, against 1.03 eV for predicting no change, but among the metal oxides alone it was hardly better than predicting no change. Barriers for electrons failed the same check (1.6 eV off, no better than no change), and oxynitrides, the interface's own dipole and the other properties are unchecked.", "properties": {"barrier for holes": {"bar": "missed, with an error in a change of 0.63 eV, where 0.5 was allowed and predicting no change gives 1.03", "least_change_taken_as_resolved": "0.65 eV"}}, "failed": {"barrier for electrons": "an error in a change of 1.63 eV, against a bar of 0.50 and 1.60 for predicting no change"}}, "known_limit": "Against 12 measured cases on GaN and SiC, ten of this method's conduction edges were within about 0.8 eV, as often high as low. MgO's was about 3 eV too low, and that of an oxide of Al and Ti 1.5 eV too high. So a change in the barrier for electrons between insulators was no better than predicting none.", "caveats": ["By our own rule, a cell is partly crystallised if its cations' strongest Bragg peak is over half a perfect crystal's. Glassy ones have 0.15 to 0.4 of it, and some lie between.", "The hybrid's gaps of these glasses can miss those of real films by about 2 eV either way. Silica's is 9.9 eV against a measured 8.9 (Afanas'ev and Stesmans, 2000), and MgO's barriers on GaN are 2.3 eV for holes and 0.1 for electrons, against a measured 1.2 and 2.8 (Supardan and colleagues, 2019)."], "quench_ps": 13.8, "partly_crystallised": false, "density_g_cm3": 3.63, "optical_permittivity_zz": 4.038, "gap_ev": {"r2scan": 4.338, "hse06": 5.575, "dielectric_dependent_pbe0": 6.316, "dielectric_dependent_pbe0_with_vibrations": 6.043}, "cations": {"Mg": {"anions_around": 5.111, "median_bond_angstrom": 2.087}, "Sc": {"anions_around": 5.861, "median_bond_angstrom": 2.11}}, "largest_force_left_ev_angstrom": 0.052, "structure_from_learned_potential": {"lattice_angstrom": [[10.924, 0.0, 0.0], [0.0, 10.924, 0.0], [0.0, 0.0, 10.924]], "sites_fractional": [["Sc", 0.07, 0.9515, 0.7451], ["O", 0.6224, 0.9134, 0.7031], ["O", 0.805, 0.2258, 0.8905], ["Sc", 0.8011, 0.2613, 0.0686], ["Sc", 0.3422, 0.6419, 0.6227], ["Sc", 0.3645, 0.7558, 0.3403], ["O", 0.3902, 0.9615, 0.953], ["Sc", 0.9232, 0.5117, 0.1439], ["Sc", 0.6366, 0.4716, 0.1107], ["O", 0.9208, 0.595, 0.784], ["Mg", 0.6377, 0.616, 0.3332], ["O", 0.4, 0.8167, 0.6325], ["Sc", 0.6735, 0.8896, 0.8849], ["Sc", 0.9858, 0.0079, 0.084], ["Sc", 0.9173, 0.7469, 0.8871], ["Sc", 0.6051, 0.7906, 0.5591], ["Sc", 0.2957, 0.1782, 0.7131], ["Sc", 0.2827, 0.0392, 0.2362], ["Sc", 0.4626, 0.1312, 0.9942], ["O", 0.9536, 0.0958, 0.6628], ["O", 0.6999, 0.1814, 0.6403], ["O", 0.8273, 0.363, 0.2336], ["O", 0.6032, 0.4328, 0.298], ["Sc", 0.1694, 0.2924, 0.9962], ["O", 0.1811, 0.2397, 0.5747], ["O", 0.4786, 0.0897, 0.1719], ["Mg", 0.8572, 0.2811, 0.6054], ["O", 0.1493, 0.9389, 0.1274], ["O", 0.5227, 0.3529, 0.5097], ["O", 0.2525, 0.914, 0.3689], ["O", 0.9741, 0.9741, 0.3951], ["O", 0.2258, 0.5496, 0.7501], ["O", 0.7962, 0.4485, 0.0147], ["O", 0.2075, 0.3094, 0.8138], ["Sc", 0.7807, 0.0067, 0.6597], ["O", 0.6076, 0.283, 0.0882], ["O", 0.8506, 0.9046, 0.8039], ["O", 0.2395, 0.6383, 0.2519], ["O", 0.3662, 0.3759, 0.2497], ["Sc", 0.3437, 0.5441, 0.134], ["O", 0.2743, 0.1573, 0.0563], ["Sc", 0.736, 0.3408, 0.3882], ["O", 0.9078, 0.8539, 0.0529], ["Sc", 0.1257, 0.564, 0.3927], ["Sc", 0.1083, 0.8364, 0.4606], ["Sc", 0.0595, 0.1094, 0.4957], ["O", 0.0476, 0.0695, 0.9211], ["Sc", 0.369, 0.4341, 0.8531], ["O", 0.7385, 0.6888, 0.4563], ["Mg", 0.3581, 0.9719, 0.5051], ["O", 0.0029, 0.3063, 0.0677], ["O", 0.5001, 0.5247, 0.9936], ["Mg", 0.2627, 0.2769, 0.4095], ["O", 0.2665, 0.4532, 0.4793], ["O", 0.3908, 0.1444, 0.3858], ["Sc", 0.609, 0.4846, 0.6179], ["O", 0.4944, 0.6188, 0.4942], ["O", 0.0169, 0.7267, 0.3215], ["O", 0.7505, 0.898, 0.2677], ["O", 0.0971, 0.797, 0.8423], ["O", 0.1534, 0.9714, 0.5787], ["O", 0.7586, 0.6109, 0.1951], ["Sc", 0.8122, 0.061, 0.3528], ["O", 0.9565, 0.7763, 0.5654], ["O", 0.4623, 0.538, 0.7338], ["O", 0.9003, 0.2211, 0.4336], ["O", 0.4806, 0.6294, 0.2401], ["O", 0.7749, 0.436, 0.5404], ["Sc", 0.6038, 0.6144, 0.8474], ["Sc", 0.7609, 0.7783, 0.1219], ["Sc", 0.5059, 0.2468, 0.2577], ["Sc", 0.5622, 0.944, 0.2483], ["O", 0.7382, 0.7127, 0.9419], ["O", 0.5158, 0.7781, 0.8636], ["Mg", 0.5441, 0.171, 0.5207], ["Sc", 0.8612, 0.8092, 0.4053], ["O", 0.0222, 0.6321, 0.0369], ["Mg", 0.9636, 0.1895, 0.8208], ["O", 0.2441, 0.0245, 0.7867], ["Mg", 0.2166, 0.0027, 0.9648], ["O", 0.507, 0.8718, 0.413], ["O", 0.6711, 0.422, 0.7845], ["O", 0.6014, 0.0671, 0.8892], ["Mg", 0.1175, 0.7506, 0.1606], ["Sc", 0.6396, 0.2363, 0.8074], ["O", 0.1408, 0.1725, 0.3228], ["Sc", 0.4388, 0.9351, 0.7638], ["O", 0.0234, 0.5158, 0.5412], ["O", 0.6516, 0.1696, 0.3612], ["Sc", 0.875, 0.6122, 0.6053], ["O", 0.2843, 0.6975, 0.0194], ["O", 0.4329, 0.0801, 0.6324], ["O", 0.4451, 0.2601, 0.841], ["O", 0.0513, 0.4489, 0.2694], ["Sc", 0.4341, 0.8048, 0.031], ["O", 0.8777, 0.1235, 0.1827], ["O", 0.6804, 0.6515, 0.6796], ["O", 0.3955, 0.8739, 0.1979], ["Sc", 0.1227, 0.4122, 0.6554], ["Sc", 0.4321, 0.4727, 0.3967], ["Mg", 0.8469, 0.4369, 0.8405], ["O", 0.6093, 0.8702, 0.0771], ["O", 0.2484, 0.4576, 0.9978], ["O", 0.9645, 0.3451, 0.7328], ["Sc", 0.9976, 0.2751, 0.2619], ["O", 0.7502, 0.9429, 0.498], ["O", 0.2318, 0.7003, 0.4861], ["Sc", 0.1597, 0.6315, 0.9072]]}, "structure_after_r2scan": {"lattice_angstrom": [[10.901, -0.024, 0.035], [-0.024, 10.808, 0.137], [0.035, 0.137, 11.049]], "sites_fractional": [["Sc", 0.04, 0.9134, 0.7076], ["O", 0.6284, 0.9066, 0.6974], ["O", 0.8083, 0.2189, 0.8917], ["Sc", 0.8107, 0.2635, 0.0677], ["Sc", 0.3477, 0.6396, 0.6219], ["Sc", 0.369, 0.7533, 0.3348], ["O", 0.3616, 0.9633, 0.922], ["Sc", 0.9276, 0.5124, 0.1438], ["Sc", 0.6452, 0.4707, 0.117], ["O", 0.9231, 0.5915, 0.7878], ["Mg", 0.6434, 0.6174, 0.3341], ["O", 0.4079, 0.8157, 0.6293], ["Sc", 0.6809, 0.8866, 0.8823], ["Sc", 0.982, 0.0034, 0.1269], ["Sc", 0.9228, 0.7411, 0.8977], ["Sc", 0.61, 0.7865, 0.5543], ["Sc", 0.2438, 0.1466, 0.6936], ["Sc", 0.2809, 0.0412, 0.2246], ["Sc", 0.4515, 0.1249, 0.9876], ["O", 0.9435, 0.0925, 0.6439], ["O", 0.694, 0.1821, 0.6428], ["O", 0.8258, 0.371, 0.2367], ["O", 0.6062, 0.433, 0.305], ["Sc", 0.1543, 0.2793, 0.9881], ["O", 0.1635, 0.2447, 0.5603], ["O", 0.4726, 0.093, 0.1704], ["Mg", 0.865, 0.2758, 0.6117], ["O", 0.152, 0.9302, 0.1294], ["O", 0.526, 0.3589, 0.5185], ["O", 0.261, 0.9176, 0.362], ["O", 0.9768, 0.9766, 0.3758], ["O", 0.2286, 0.5485, 0.7494], ["O", 0.798, 0.4527, 0.0129], ["O", 0.2267, 0.2975, 0.8023], ["Sc", 0.7748, 0.0101, 0.6521], ["O", 0.6225, 0.2827, 0.1021], ["O", 0.8595, 0.9053, 0.7957], ["O", 0.2448, 0.6326, 0.2516], ["O", 0.3694, 0.3746, 0.2549], ["Sc", 0.3485, 0.5356, 0.1329], ["O", 0.2718, 0.1532, 0.0507], ["Sc", 0.7413, 0.3443, 0.3948], ["O", 0.9002, 0.8677, 0.0449], ["Sc", 0.1308, 0.5648, 0.3978], ["Sc", 0.1179, 0.8412, 0.4474], ["Sc", 0.0538, 0.1119, 0.4824], ["O", 0.0334, 0.1172, 0.9923], ["Sc", 0.3692, 0.4241, 0.853], ["O", 0.7478, 0.6864, 0.4565], ["Mg", 0.3632, 0.9744, 0.4975], ["O", 0.0035, 0.3409, 0.0784], ["O", 0.5054, 0.5263, 0.0023], ["Mg", 0.2638, 0.2789, 0.401], ["O", 0.2711, 0.4554, 0.4813], ["O", 0.3957, 0.1476, 0.3954], ["Sc", 0.6145, 0.4851, 0.6224], ["O", 0.5023, 0.6189, 0.4973], ["O", 0.0252, 0.7318, 0.3233], ["O", 0.7528, 0.9008, 0.2631], ["O", 0.0965, 0.7893, 0.8353], ["O", 0.1631, 0.9809, 0.5703], ["O", 0.7622, 0.6156, 0.1962], ["Sc", 0.8038, 0.0664, 0.3555], ["O", 0.9676, 0.7909, 0.5686], ["O", 0.4673, 0.5375, 0.7382], ["O", 0.8997, 0.2235, 0.4324], ["O", 0.4828, 0.6267, 0.2464], ["O", 0.7832, 0.4363, 0.5477], ["Sc", 0.6091, 0.6067, 0.8514], ["Sc", 0.7581, 0.7828, 0.1188], ["Sc", 0.5131, 0.2474, 0.259], ["Sc", 0.5596, 0.9424, 0.2383], ["O", 0.7405, 0.7125, 0.9434], ["O", 0.5207, 0.7779, 0.8647], ["Mg", 0.5329, 0.1786, 0.5292], ["Sc", 0.8668, 0.8112, 0.4001], ["O", 0.0248, 0.6401, 0.0369], ["Mg", 0.9686, 0.1531, 0.8242], ["O", 0.132, 0.0491, 0.797], ["Mg", 0.1857, 0.0026, 0.9609], ["O", 0.5115, 0.869, 0.4043], ["O", 0.6789, 0.4221, 0.7868], ["O", 0.5908, 0.0545, 0.8788], ["Mg", 0.1311, 0.7432, 0.1567], ["Sc", 0.6434, 0.2346, 0.8138], ["O", 0.1425, 0.1733, 0.3123], ["Sc", 0.4562, 0.9321, 0.7576], ["O", 0.0285, 0.5225, 0.5494], ["O", 0.6503, 0.1741, 0.3706], ["Sc", 0.8783, 0.6129, 0.6111], ["O", 0.2842, 0.694, 0.0201], ["O", 0.4115, 0.08, 0.6422], ["O", 0.4678, 0.2699, 0.8733], ["O", 0.0479, 0.4569, 0.2814], ["Sc", 0.4254, 0.8122, 0.0179], ["O", 0.8732, 0.1358, 0.1947], ["O", 0.6856, 0.6535, 0.6802], ["O", 0.3955, 0.8712, 0.1874], ["Sc", 0.127, 0.4109, 0.6584], ["Sc", 0.4383, 0.4738, 0.3998], ["Mg", 0.855, 0.4266, 0.843], ["O", 0.6058, 0.8744, 0.0703], ["O", 0.2472, 0.4501, 0.9947], ["O", 0.9762, 0.3301, 0.7425], ["Sc", 0.9967, 0.2837, 0.2621], ["O", 0.7538, 0.9396, 0.4941], ["O", 0.2396, 0.7047, 0.4825], ["Sc", 0.1641, 0.6248, 0.9065]]}, "run_times": ["r²SCAN and HSE06 on the channel's crystal in our DFT code (8 atoms): 8 s on 16 vCPUs (Intel Xeon).", "melt and quench of the insulator on the channel with PET-MAD, 10 runs (288 atoms): 743 to 9,118 s each on 16 vCPUs (AMD EPYC, Intel Xeon).", "r²SCAN relaxation of the stack in our DFT code, 10 runs (384 atoms): 229 to 581 s each on 16 vCPUs (AMD EPYC, Intel Xeon).", "melt, quench and vibrations of the glass with PET-MAD, on its energy's gradient, 6 runs (108 atoms): 2,770 to 3,437 s each on 4 vCPUs (AMD EPYC).", "r²SCAN relaxation of the glass in our DFT code, 6 runs (108 atoms): 99 to 221 s each on 16 vCPUs (AMD EPYC, Intel Xeon).", "levels of the glass in our DFT code, once with HSE06 and twice with dielectric-dependent PBE0, 6 runs (108 atoms): 236 to 612 s each on 16 vCPUs (AMD EPYC, Intel Xeon)."]}